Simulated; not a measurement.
{"formula": "Na8P2S", "space_group": "C2/m", "property": "Bader charges", "method": {"name": "r²SCAN, with Bader's analysis of the density", "program": "our DFT code", "known_error": "In our tests on over 100 crystals, our DFT code's and VASP's mean charges of an element differed by 0.01 e in the median, and by about 0.3 e at most, in perchlorates, where our DFT code's match a calculation with all the electrons."}, "notes": ["A Bader charge is not an oxidation state: in a salt it's usually smaller, and in an alloy it also counts how the atoms share the space.", "Our own script averages the atoms' charges, and gives any maximum of the density on a bond between two like atoms of a non-metal or metalloid to those atoms."], "structure": {"cell": {"a": 16.834, "b": 4.789, "c": 6.702, "beta": 112.78}, "sites": [["Na", "4i", 0.1005, 0, 0.4333], ["Na", "4i", 0.1659, 0, 0.9469], ["Na", "4i", 0.2849, 0, 0.6936], ["Na", "4i", 0.4834, 0, 0.2283], ["P", "4i", 0.333, 0, 0.3278], ["S", "2a", 0, 0, 0]], "relaxed_in": "r²SCAN", "starting_structure": "a calculated one from the Alexandria database"}, "values": {"mean_charges_e": {"Na": 0.79, "P": -2.29, "S": -1.72}, "mean_basin_volumes_Å3": {"Na": 11.0, "P": 56.0, "S": 48.9}}, "ground_state": {"method": "r²SCAN", "program": "our DFT code", "energy_above_hull_meV_per_atom": 33, "magnetic_order": "none"}, "notes_on_the_results": {"notes": ["The remaining notes are on the crystal's structure and ground state.", "At its size, the gap in r²SCAN is typically 20 to 40% too narrow, by our tests, and can be under half the real one."]}, "run_times": {"this_property": ["Our DFT code, r²SCAN single point with Bader charges (11 atoms, 200 k-points): 24 s on 4 vCPUs (AMD EPYC)."]}}